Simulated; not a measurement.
{"step": "CCCCC* → CCCC* + C*", "face": "IrSi(011)", "about": "Part of a survey of atoms and small clusters of C, B, Si and P, some with N or O, which a precursor or co-reactant might leave in the thermal atomic layer deposition of IrSi on itself. The slab was cut from the crystal at rev-vdW-DF2's lattice (a = 5.556, b = 3.295, c = 6.265 Å), and is 7.4 Å thick, with its lowest 50% of atoms held and Si outermost. In rev-vdW-DF2 it had the lowest surface energy, by only 1 to 3%, of 38 endings of 9 low-index faces that aren't polar, each in its smallest cell, at chemical potentials midway between those of the film's equilibria with its two neighbouring solids. In rev-vdW-DF2's tests of this slab with Cl, CO and an adatom, a finer k-mesh than the energies' moved an energy of adsorption by up to 0.03 eV (1.6%), and more held layers by 0.07 eV (4.1%), where the percentages are of those energies' mean size.", "method": "Plane-wave PAW DFT in our DFT code. rev-vdW-DF2 made the structures and vibrations, from starts that learned potentials proposed, and r²SCAN+rVV10, optB88-vdW and RPBE are single points on those structures. optB88-vdW is close kin to rev-vdW-DF2, so their agreement shows little, and RPBE has no dispersion, so it binds large fragments too weakly. A star marks what is adsorbed. Each fragment is alone in its cell on a clean face, where a film that grows is crowded and rough. Energies are electronic, with no zero-point energy unless they say so. The slab is Ir48Si48, with its lowest 48 atoms held, in a cell of 1.57 nm² by 22.5 Å, with a dipole correction. Its k-mesh is 2×2 shifted for structures and 2×2 shifted for energies, which are extrapolated from a Gaussian smearing of 0.2 eV. Each energy had a search for lower electronic states. rev-vdW-DF2's also tested for a magnet, and the other methods have spin only where it found one. Wavenumbers are with the slab held still, so by the reduced mass the stretch of a bond to one of its atoms is too low, by up to about half where that atom is much the lighter. Reactants and products are each at their lowest found, and apart, from runs that aren't among those timed here. Atoms count as bonded within 1.22 times the sum of their covalent radii plus 0.1 Å, and hollows of different stacking aren't told apart.", "search": "The learned potential PET-MAD began 18 scans and 40 guesses with the bonds half made, and refined the lowest, which it also tried at 24 other places. Another learned potential climbed from 32 copies of the lowest tops. DFT tried 3 of the lowest paths, and a lower one may exist. Moves between sites and conformers are taken to be faster than the step. One calculator jumped between all these structures, which is the likely cause of any warning on its trajectory's energy.", "known_errors": ["Against 15 barriers of small molecules on Ru, Rh, Ir and NiAl, derived from measurements (three are those of functionals that match molecular beams, one of them RPBE), the mean absolute error was 0.41 eV (46% of the mean size) in rev-vdW-DF2, 0.50 (55%) in r²SCAN+rVV10, 0.35 (39%) in optB88-vdW and 0.16 (18%) in RPBE. On average rev-vdW-DF2 put the 7 from the gas 0.56 eV (77%) too low, the 5 splittings on the surface 0.29 eV (31%) too low and the 3 recombinations 0.28 eV (22%) too high. In rev-vdW-DF2, 29 differences between them of over 0.2 eV (0.87 on average) were 58% off, and 86% had the right sign. So rev-vdW-DF2 missed our pass mark (0.2 eV and 25%, with differences under 50% off and 85% right in sign). RPBE met it. Trends between faces are barely tested. No measured case had a halogen, a precursor or a large ligand, or was on Mo or a silicide.", "No measured case had B, Si, P, a bare cluster or a C–C scission, and the error in an energy of formation grows with each atom.", "A random 162 steps were searched again on PET-MAD alone, about three times as hard and from another seed. In rev-vdW-DF2 its top was over 0.1 eV lower (about 14% of a typical barrier) in 24, and that much higher in 11. Only 10 of the lower ones were converged saddles that lead to the products, and those were at most 0.5 eV lower.", "As a test of the program alone, VASP made r²SCAN+rVV10 single points on the same structures for 1099 steps of smaller fragments without spin. Its barriers differed from our DFT code's by a mean 0.004 eV (0.6% of their mean size), and by at most 0.03."], "outcome": "The top is a saddle that was converged on DFT's forces, with a negative curvature along its mode. DFT relaxations from its two sides gave the structures before and after it. Those could stop at 0.05 eV/Å, so either may be a shelf and no true minimum.", "top_above_the_reactants_eV": {"rev-vdW-DF2": 1.45, "r²SCAN+rVV10": 1.8, "optB88-vdW": 1.24, "RPBE": 1.3, "range": "0.56 eV, 39% of their mean size (0.56 eV without RPBE)"}, "reaction_energy_eV": {"rev-vdW-DF2": 0.92, "r²SCAN+rVV10": 0.87, "optB88-vdW": 0.91, "RPBE": 0.77, "range": "0.15 eV, 17% of their mean size (0.05 eV without RPBE)", "signs": "agree"}, "rates": {"about": "By transition-state theory, at kT/h over the highest in free energy of the top and the two sides, with no tunnelling, diffusion or count of equivalent paths. Where two fragments meet, a constant is per site, and is to be multiplied by both coverages. The adsorbate's atoms vibrate harmonically on a rigid slab, with imaginary modes and those under 50 cm⁻¹ raised to that, which understates the entropy of what is loosely bound.", "°C": [200, 300, 400], "forward": {"rev-vdW-DF2_zero_point_change_to_the_top_eV": -0.07, "rev-vdW-DF2_prefactor_over_the_top_at_300_°C_per_s": "1.6e+13", "log10_rate_constant_per_s": {"rev-vdW-DF2": [-1.6, 1.1, 2.9], "r²SCAN+rVV10": [-5.3, -2.0, 0.3], "optB88-vdW": [0.6, 2.9, 4.5], "RPBE": [0.0, 2.4, 4.0], "range": [5.9, 4.9, 4.2], "range_without_RPBE": [5.9, 4.9, 4.2]}}, "backward": {"rev-vdW-DF2_zero_point_change_to_the_top_eV": -0.03, "rev-vdW-DF2_prefactor_over_the_top_at_300_°C_per_s": "6.7e+12", "log10_rate_constant_per_s": {"rev-vdW-DF2": [7.5, 8.5, 9.1], "r²SCAN+rVV10": [3.3, 5.0, 6.2], "optB88-vdW": [9.6, 10.2, 10.6], "RPBE": [7.5, 8.4, 9.1], "range": [6.3, 5.2, 4.4], "range_without_RPBE": [6.3, 5.2, 4.4]}}}, "in_rev-vdW-DF2": {"apart": {"CCCCC*": "C to 1 Ir and 1 Si (×2); C to 1 Ir (×2); C to 1 Si", "C*": "C to 2 Ir and 2 Si", "CCCC*": "C to 1 Si; C to 1 Ir and 1 Si"}, "along_the_path": {"before": {"eV_against_the_top_on_the_structures_mesh": -1.07, "parting_C1–C2_Å": 1.39, "bonded": "C to 2 Ir and 1 Si; C to 1 Si; C to 1 Ir and 1 Si"}, "top": {"eV_against_the_top_on_the_structures_mesh": 0.0, "parting_C1–C2_Å": 2.15, "bonded": "C to 2 Ir; C to 1 Si; C to 1 Ir and 1 Si"}, "after": {"eV_against_the_top_on_the_structures_mesh": -0.33, "parting_C1–C2_Å": 3.11, "bonded": "C to 2 Ir; C to 1 Ir and 1 Si; C to 1 Si"}}, "at_the_top": {"bonds_to_the_slab_Å": {"C1–Ir(s)": [1.89, 1.95], "C2–Si(s)": [1.87], "C5–Si(s)": [1.82], "C5–Ir(s)": [2.48]}, "own_bonds_Å": {"C2–C3": 1.27, "C3–C4": 1.33, "C4–C5": 1.26}, "bader_charge_e": -1.79, "bader_charges_e": {"C1": -0.3, "C2": -0.54, "C3": -0.12, "C4": -0.17, "C5": -0.65}, "work_function_eV": {"clean": 4.95, "with_it": 5.08}, "d_band_centre_of_the_bonded_atoms_when_clean_eV": -2.1, "largest_move_of_a_slab_atom_Å": 0.34, "wavenumbers_cm-1": "330i 120 163 209 252 332 353 407 437 479 504 634 1092 1824 1907", "structure_Å": "C1 0.00 0.00 0.86; C2 -1.76 -0.86 1.75; C3 -1.44 -2.03 2.12; C4 -0.97 -3.26 1.93; C5 -0.62 -4.37 1.42; Ir(s) -0.54 1.11 -0.57; Ir(s) 1.38 -0.80 -0.26; Si(s) -2.62 -0.11 0.27; Ir(s) -0.12 -3.35 -0.78; Si(s) -0.39 -5.67 0.17"}}, "run_times": ["a search for a fragment's poses with the learned potential PET-MAD (101 atoms): 718 s on 16 vCPUs (Intel Xeon).", "a search for a step's saddles with the learned potential PET-MAD (101 atoms): 1,175 s on 16 vCPUs (AMD EPYC).", "rev-vdW-DF2 search for a saddle and its ends in our DFT code, with the learned potential PET-MAD choosing the steps, 2 runs (101 atoms): 754 to 2,816 s each on 16 vCPUs (Intel Xeon).", "rev-vdW-DF2 relaxation of a slab in our DFT code (96 atoms): 55 s on 16 vCPUs (AMD EPYC).", "rev-vdW-DF2 single point on a slab in our DFT code, with a search for lower electronic states, 3 runs (96 to 101 atoms): 24 to 247 s each on 16 vCPUs (AMD EPYC).", "r²SCAN+rVV10 single point on a slab in our DFT code, with a search for lower electronic states, 2 runs (96 to 101 atoms): 126 to 142 s each on 16 vCPUs (AMD EPYC).", "optB88-vdW single point on a slab in our DFT code, with a search for lower electronic states, 2 runs (96 to 101 atoms): 24 to 35 s each on 16 vCPUs (AMD EPYC).", "RPBE single point on a slab in our DFT code, with a search for lower electronic states, 2 runs (96 to 101 atoms): 22 to 37 s each on 16 vCPUs (AMD EPYC, Intel Xeon).", "searches for saddles and their ends with a learned potential, and not DFT (101 atoms): 19 s on one shared H100.", "rev-vdW-DF2 force constants of an adsorbate by finite differences in our DFT code (101 atoms): 566 s on 16 vCPUs (AMD EPYC)."]}